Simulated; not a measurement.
{"formula": "CaIn6Sn5", "space_group": "Immm", "property": "Mössbauer parameters", "of": {"nucleus": "119Sn"}, "method": {"name": "r²SCAN", "program": "dft", "known_error": "In our tests its isomer shifts missed 27 measured ones by 0.12 mm/s on average, and its splittings were typically a quarter off, and too large for tin(II)."}, "notes": ["The parameters are for atoms at rest. Velocities are for the γ ray of 23.87 keV. The splitting has the sign of eQVzz, for the excited level's tabulated quadrupole moment Q of −132 mb (Stone, IAEA, INDC(NDS)-0833, 2021). A site's number counts its element's sites in the structure's order.", "The isomer shift is against CaSnO₃ or SnO₂, from the density at the nucleus by a straight line that is fitted to the measured shifts of 27 sites. How well it ranks similar crystals hasn't been tested.", "Spin–orbit coupling is left out, which can move the gradients at and beside In and Sn. In our tests it moved some heavy elements' by next to nothing, and Bi's in Bi₂Se₃ by over half.", "The remaining notes are on the crystal's structure and ground state.", "r²SCAN puts grey tin, the reference for Sn, about 0.1 eV per atom too far below white tin, the metal (against the real difference in Mehl et al., arXiv:2010.07168). So a metal's formation energy can be about 0.1 eV too high for each Sn atom, as our fit to measured intermetallics also finds, with a wide scatter. That changes its energy above the hull only where elemental Sn is a competing phase."], "values": {"sites": {"Sn1": {"isomer_shift_mm_per_s": 2.75, "quadrupole_splitting_mm_per_s": -0.47, "Vzz_1e21_V_per_m2": 5.56, "asymmetry": 0.42, "Vzz_axis": "along b"}, "Sn2": {"isomer_shift_mm_per_s": 2.81, "quadrupole_splitting_mm_per_s": -0.13, "Vzz_1e21_V_per_m2": 1.5, "asymmetry": 0.57, "Vzz_axis": "along c"}, "Sn3": {"isomer_shift_mm_per_s": 2.68, "quadrupole_splitting_mm_per_s": -0.81, "Vzz_1e21_V_per_m2": 9.76, "asymmetry": 0.05, "Vzz_axis": "along b"}}, "mean_isomer_shift_mm_per_s": 2.75}, "structure": {"cell": {"a": 4.405, "b": 10.051, "c": 14.544}, "sites": [["Ca", "2a", 0, 0, 0], ["In", "4h", 0, 0.2403, 0.5], ["In", "8l", 0, 0.2432, 0.1682], ["Sn", "2d", 0.5, 0, 0.5], ["Sn", "4i", 0, 0, 0.3413], ["Sn", "4j", 0.5, 0, 0.1814]], "relaxed_in": "r²SCAN", "starting_structure": "a calculated one from the Alexandria database"}, "ground_state": {"method": "r²SCAN", "program": "dft", "energy_above_hull_meV_per_atom": 109, "magnetic_order": "none"}, "notes_on_the_results": {"notes": ["At Sn1, a coarser mesh of k-points changes the quadrupole splitting by 0.07 mm/s.", "At Sn2, a coarser mesh of k-points changes the quadrupole splitting by 0.02 mm/s.", "By Löwdin's projections, Sn1's valence shell holds 1.57 s and 2.32 p electrons, of which the p orbital along the axis of Vzz holds 0.73 electrons, and the two across it 0.79 each on average; Sn2's valence shell holds 1.60 s and 2.28 p electrons, of which the p orbital along the axis of Vzz holds 0.74 electrons, and the two across it 0.77 each on average; Sn3's valence shell holds 1.56 s and 2.44 p electrons, of which the p orbital along the axis of Vzz holds 0.73 electrons, and the two across it 0.86 each on average. These counts move charge from anions to cations, so they compare only between sites with like neighbours, and to about 0.03 electron. In our tests an imbalance of under 0.2 electron followed the gradient poorly. In a few test crystals an s electron was worth about +3.6 mm/s of shift, and a p electron −0.4."]}, "run_times": {"this_property": ["r²SCAN single point with electric field gradients, 2 runs (12 atoms): 11 s (288 k-points) and 18 s (675 k-points) on 16 vCPUs (AMD EPYC).", "r²SCAN single point (12 atoms, 288 k-points): 14 s on 16 vCPUs (AMD EPYC).", "Together these used 11 vCPU-minutes."]}}